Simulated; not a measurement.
{"property": "capture of carriers at a defect's level", "host": "β-Si₃N₄", "formula": "Si3N4", "space_group": "P6_3/m", "defect": "Nb on a site of Si", "symbol": "Nb_Si", "level": "(-3/-4)", "method": "Every value is calculated by DFT, and not measured, in our plane-wave PAW DFT code. Each is under its method's name: the screened hybrid HSE06; DD-r²SCAN, which is r²SCAN with a share of 1/ε∞ = 0.248 of unscreened exact exchange; the middle-range hybrid HISS; or plain r²SCAN, whose gap is too narrow. The cell has 168 sites, on r²SCAN's lattice, with one mean-value k-point and smooth cutoffs centred on 480 eV (HSE06 and HISS) and 510 eV (DD-r²SCAN and r²SCAN). Each charge's start came from a search of many sites, shapes and spins in r²SCAN and HSE06. HSE06 relaxed those starts. To find two states that a downhill path joins, one charge's structure is then given the other charge and relaxed. Each method relaxed both states at those spins, and followed each along the line through the minima, with closed shells kept unpolarised. Lower electronic states were searched for at both minima's structures, and not at the other points. The points take a looser SCF tolerance than the default, which moved a test's energy by under 0.2 meV. Where the carrier leaves its orbital on the defect, the difference of the two curves is extended as a straight line. Levels have Kumagai and Oba's correction (Phys. Rev. B 89, 195205), and count from that method's own band edges. The ions beyond the cell are added, as a second vibration that a point charge displaces, to the relaxation energies, Huang–Rhys factors, light, barriers and cross-sections. Cross-sections follow Alkauskas, Yan and Van de Walle (Phys. Rev. B 90, 075202), on each method's anharmonic curves. All take HSE06's electron–phonon coupling with the bands within 26 meV of the edge, uncorrected for the cell's charge, and a point charge's Sommerfeld factor at HSE06's harmonic mean mass. That analysis is by our own code. There is no spin–orbit coupling, dispersion term, vibrational entropy or narrowing of the gap by vibrations.", "lab_check": {"result": "This kind missed most of the marks that were set before it was compared with measurements. Only its levels passed. The figures are HSE06's, mostly for Si, Ge and GaN, and no gate oxide or silicon nitride was checked.", "levels": "Passed in HSE06 and DD-r²SCAN, and missed in the other two. 55 of 57 were found, and missed by 0.13 eV on average (10% of the gap), and by up to 0.67. DD-r²SCAN's missed by 0.13, HISS's by 0.18 and r²SCAN's by 0.28. Differences within a host missed by 0.14 eV, which is 90% of their mean size, though those over 0.2 eV had the right sign in 93% of pairs. The only three in oxides (Ga₂O₃ and ZnO) were all about 0.4 eV too shallow (34 to 71% of their depth). HSE06's gaps of GaN and AlN are 8% too narrow, and the other hybrids' 5 to 16% too wide. Oxides' gaps may be further off.", "relaxation_energies": "Missed. 20 were too large by 0.17 eV on average (53% of the measured mean), as an offset and not a factor, and the other hybrids' were larger still. In GaN about 0.07 eV of that comes from how the measured ones are defined. Changes within a host were good to 28%, and those over 0.1 eV had the right sign in 96% of pairs. Ten phonon energies were 37% too low, largely as they leave out the ions beyond the cell.", "light": "Missed. All 16 energies were too low, by 0.45 eV on average (17%; DD-r²SCAN's missed by 12% and HISS's by 11%) and by up to 1.3 in ZnO, though changes over 0.2 eV within a host all had the right sign. Ten widths in GaN were within 11% on average, but their order was unreliable.", "cross_sections": "Missed badly. 30 of 44 got a value. The 16 that release under three times their relaxation energy were off by a median factor of 10, and by up to 10⁵. The other 14 were off by a median factor of about 6,000, and by up to 10¹⁰ or more, nearly all too low, as were all 7 at attractive centres.", "barriers": "Missed. The cross-sections' own had a value for only 11, which missed by 0.02 eV on average, or as much as their size. Of the 16 classical barriers on the curves, 8 were under 0.1 eV, and the rest were 0.12 to 2.3 eV. So a high barrier or a small cross-section here doesn't show that the real capture is slow."}, "known_error": "A random sample, of 69 levels of 25 defects, was repeated in HSE06 in a cell about twice as large, at one k-point. In gaps over 2 eV the levels moved by 0.3% of the gap on average, the relaxation energies by 1.5% of their mean and the barriers by 5% of theirs. In narrower gaps those were 1.3%, 7% and 27%, the last mostly in a few cases. Cross-sections typically moved under twofold, but at worst by over 10⁵ (in Ge). By the later, fuller set of those repeats, about one in nine distances between the minima, and one in seven Huang–Rhys factors, moved by 10% or more. Searching 26 crossings in all coordinates changed their barriers by about 20% of their mean, and lowered 5 by over 0.1 eV. In a small cell, VASP's HSE06 repeated 172 sums of the two relaxation energies to 0.3% of their mean in the wider gaps, and to 0.5% in the narrower. In one more it ended in another electronic state, and was 55% higher. A barrier that rests on an extended curve is rough. Searching 47 defects again, with three times the random moves, found a state that was over 0.1 eV lower at 5 of their 154 stable charges (3%), all in oxides.", "definitions": "Q is the mass-weighted distance along the straight line from the higher charge's minimum (x = 0) to the lower's (x = 1). A charge's relaxation energy is its energy at the other's structure above its own minimum. Its phonon energy is from the cell's curvature along Q about that minimum, and its Huang–Rhys factor counts the phonons in its relaxation. A barrier on the curves is the least classical energy at which the two states meet, with the carrier at its band's edge. Tunnelling or a crossing off the line can make a real activation energy far lower, and a repulsive centre's field adds to it. Marcus's is (released − λ)²/4λ, for the mean relaxation energy λ, where the two are within twofold. A capture is inverted if it releases more than the final charge's relaxation energy. Light's energies are vertical ones, between the level and that band's edge. They're given where they lie in the gap and both charges keep the carrier on the defect, and don't show that it glows. A width is at half height, for a Gaussian. It takes one vibration along the line for all those in the cell, and so is narrower than they would give wherever soft and stiff ones both take part. A cross-section is for direct capture by many phonons alone, into one final structure, and is the coefficient over √(3kT/m), with the density-of-states mass. It leaves out capture through excited or hydrogen-like states, other vibrations, Auger capture and light, so a real one can be far larger. The carrier is taken to be in its band, though many oxides trap holes by themselves. A host's atom between the sites, with an empty site beside it, has sometimes just swung aside by about 1 Å, with its bonds whole. A small v is a vacancy.", "notes_with_values_in_HSE06_unless_they_name_another_method": ["Some of these results are doubtful; see the notes after them."], "band_gap_eV": {"HSE06": 5.77, "DD-r²SCAN": 6.95, "HISS": 6.62, "r²SCAN": 4.99}, "level_above_valence_band_eV": {"HSE06": 4.98, "DD-r²SCAN": 5.49, "HISS": 5.45, "r²SCAN": 4.37}, "distance_between_the_minima_u½Å": {"HSE06": 1.59, "DD-r²SCAN": 1.59, "HISS": 1.57, "r²SCAN": 1.6}, "longest_move_of_an_atom_Å": {"HSE06": 0.13, "DD-r²SCAN": 0.14, "HISS": 0.13, "r²SCAN": 0.14}, "part_of_each_relaxation_energy_from_ions_beyond_the_cell_eV": 0.21, "states": [{"charge": -3, "net_spin_μB": 0, "structure_in_HSE06": "One Nb lies 0.38 Å from a 4-fold site of Si, with 4 N at 1.98 to 2.14 Å and 1 Si at 2.55 Å. One N lies between the sites, with 3 Si at 1.80 to 1.88 Å, 1 Nb at 2.14 Å and 2 N at 2.28 to 2.32 Å. A 3-fold site of N is empty, 1.42 Å from the Nb and 1.59 Å from the N. Those two atoms are 2.14 Å apart.", "relaxation_energy_eV": {"HSE06": 0.76, "DD-r²SCAN": 0.79, "HISS": 0.8, "r²SCAN": 0.74}, "phonon_energy_meV": {"HSE06": 43, "DD-r²SCAN": 44, "HISS": 45, "r²SCAN": 42}, "Huang_Rhys_factor": {"HSE06": 14.0, "DD-r²SCAN": 15.0, "HISS": 15.0, "r²SCAN": 14.0}}, {"charge": -4, "net_spin_μB": 1, "structure_in_HSE06": "One Nb lies 0.51 Å from a 4-fold site of Si, with 4 N at 2.05 to 2.15 Å and 2 Si at 2.47 to 2.52 Å. One N lies between the sites, with 3 Si at 1.78 to 1.87 Å, 1 Nb at 2.11 Å and 1 N at 2.28 Å. A 3-fold site of N is empty, 1.31 Å from the Nb and 1.64 Å from the N. Those two atoms are 2.11 Å apart.", "relaxation_energy_eV": {"HSE06": 0.75, "DD-r²SCAN": 0.78, "HISS": 0.79, "r²SCAN": 0.73}, "phonon_energy_meV": {"HSE06": 42, "DD-r²SCAN": 44, "HISS": 44, "r²SCAN": 42}, "Huang_Rhys_factor": {"HSE06": 14.0, "DD-r²SCAN": 15.0, "HISS": 15.0, "r²SCAN": 14.0}}], "electron_capture": {"reaction": "Nb_Si(-3) + e⁻ → Nb_Si(-4)", "centre": "repulsive", "energy_released_eV": {"HSE06": 0.79, "DD-r²SCAN": 1.46, "HISS": 1.18, "r²SCAN": 0.62}, "barrier_on_the_curves_eV": {"HSE06": 0.0, "HISS": 0.05, "r²SCAN": 0.0}, "Marcus's_barrier_eV": {"HSE06": 0.0, "DD-r²SCAN": 0.15, "HISS": 0.05, "r²SCAN": 0.0}, "emitted_light_eV": {"DD-r²SCAN": 0.68, "HISS": 0.39}, "its_width_at_0_K_eV": {"DD-r²SCAN": 0.53}, "absorbed_light_that_frees_the_carrier_eV": {"HSE06": 1.55, "DD-r²SCAN": 2.26, "HISS": 1.98, "r²SCAN": 1.36}, "doubts_on_the_cross_section": "A point charge overstates the repulsion of so heavy or weakly screened a carrier.", "direct_multiphonon_cross_section_at_300_K_cm²": {"HSE06": 4.7e-23, "DD-r²SCAN": 2.7e-24, "HISS": 1.7e-23, "r²SCAN": 4.1e-23}, "its_range_among_the_hybrids_in_decades": 1.2, "in_HSE06": {"coupling_eV_per_u½Å": 0.0089, "coupling_taken_at": "Nb_Si(-4)", "Sommerfeld_factor_at_300_K": 1.1e-07, "coefficient_at_300_K_cm³_per_s": 6.5e-16, "cross_section_cm²": {"150 K": "under 1e-24", "450 K": 4.1e-22}, "its_activation_energy_near_300_K_eV": 0.15}}, "hole_capture": {"reaction": "Nb_Si(-4) + h⁺ → Nb_Si(-3)", "centre": "attractive", "energy_released_eV": {"HSE06": 4.98, "DD-r²SCAN": 5.49, "HISS": 5.45, "r²SCAN": 4.37}, "barrier_on_the_curves_eV": {"HSE06": "over 2.5", "DD-r²SCAN": "over 2.5", "HISS": "over 2.5", "r²SCAN": "over 2.5"}, "Marcus's_barrier_eV": {"HSE06": "over 2.5", "DD-r²SCAN": "over 2.5", "HISS": "over 2.5", "r²SCAN": "over 2.5"}, "emitted_light_eV": {"HSE06": 4.22, "DD-r²SCAN": 4.7, "HISS": 4.65, "r²SCAN": 3.63}, "its_width_at_0_K_eV": {"HSE06": 0.53, "DD-r²SCAN": 0.54, "HISS": 0.54, "r²SCAN": 0.52}, "absorbed_light_that_frees_the_carrier_eV": {"HSE06": 5.72, "DD-r²SCAN": 6.27, "HISS": 6.23}, "doubts_on_the_cross_section": "In HSE06 the capture releases over three times its relaxation energy, where one vibration gives far too little, and other routes usually take over. An attractive centre often captures much faster through its hydrogen-like states.", "direct_multiphonon_cross_section_at_300_K_cm²": {"HSE06": "under 1e-24", "DD-r²SCAN": "under 1e-24", "HISS": "under 1e-24", "r²SCAN": "under 1e-24"}, "in_HSE06": {"coupling_eV_per_u½Å": 0.027, "coupling_taken_at": "Nb_Si(-3)", "Sommerfeld_factor_at_300_K": 82.0}}, "agreement_between_methods": {"the_level_lies": {"in the gap's upper half": "HSE06, DD-r²SCAN, HISS and r²SCAN"}, "the_lower_barrier_on_the_curves_is": {"the electron's": "HSE06, DD-r²SCAN, HISS and r²SCAN"}, "the_electron's_capture_is": {"inverted": "HSE06, DD-r²SCAN and HISS", "not inverted": "r²SCAN"}, "the_hole's_capture_is": {"inverted": "HSE06, DD-r²SCAN, HISS and r²SCAN"}, "range_of_λ_among_the_hybrids_as_percent_of_its_mean": 5}, "atoms_in_HSE06": {"orbital_that_takes_the_carrier": "By Löwdin's projections at x = 0.5 and one k-point, which can make like atoms differ, it has 65% on Nb1 (mostly d) and 7% on Si2 (mostly p), and 1% on the half of the atoms that is furthest from the defect.", "bonds_and_near_distances_that_change_most_Å_from_-3_to_-4": ["N4–Nb1 2.055 → 2.151", "Si2–Nb1 2.549 → 2.469", "N2–Nb1 1.976 → 2.054", "Nb1–N3 2.052 → 2.124", "N6–Nb1 2.900 → 2.847", "Si4–N1 1.878 → 1.836"], "columns": "atom | place at x = 0, in Å from the defect's middle | move to x = 1, in Å | moments at x = 0 and 1, in μB | Bader charges likewise", "nearest_atoms": ["Nb1 | -0.37 -0.42 -0.93 | 0.02 0.12 0.07 | 0.00 0.60 | 1.91 1.71", "N1 | 0.95 0.10 0.67 | 0.04 0.02 0.04 | 0.00 0.00 | -2.20 -2.21", "Si1 | -0.77 1.94 0.13 | 0.01 0.03 0.01 | 0.00 0.05 | 2.01 1.92", "Si2 | -0.46 -0.64 1.60 | -0.02 -0.05 -0.03 | 0.00 0.07 | 2.50 2.31", "Si3 | 2.06 1.49 0.36 | 0.01 0.01 0.01 | 0.00 0.01 | 3.17 3.17", "Si4 | 2.24 -0.88 1.61 | 0.00 0.01 0.00 | 0.00 0.00 | 3.17 3.17", "N2 | 1.00 -1.82 -1.22 | 0.00 0.01 -0.01 | 0.00 0.03 | -2.16 -2.23", "N3 | -0.66 0.46 -2.77 | -0.03 -0.03 -0.06 | 0.00 0.04 | -2.22 -2.29", "N4 | -1.99 -1.66 -1.14 | -0.02 0.02 -0.02 | 0.00 0.03 | -2.20 -2.26", "N5 | 2.75 0.80 1.88 | 0.06 0.01 0.01 | 0.00 0.00 | -2.34 -2.34", "N6 | 2.28 0.72 -1.28 | 0.00 0.00 0.00 | 0.00 0.00 | -2.37 -2.37"]}, "curves_in_HSE06": {"columns": "x | Q in u½Å | the cell's energy in eV above its own minimum, of Nb_Si(-3) | of Nb_Si(-4). Brackets mark a point that the curve leaves out, as one charge's electrons are changing their state there or before it, and a dash one that wasn't obtained.", "points": ["-2.17 | -3.45 | 2.590 | –", "-1.58 | -2.52 | 1.396 | –", "-1.03 | -1.65 | 0.599 | (2.074)", "-0.50 | -0.80 | 0.141 | 1.196", "0.00 | 0.00 | 0.000 | 0.540", "0.25 | 0.40 | 0.035 | 0.305", "0.50 | 0.80 | 0.139 | 0.136", "0.75 | 1.20 | 0.312 | 0.034", "1.00 | 1.59 | 0.552 | 0.000", "1.51 | 2.40 | 1.237 | 0.140", "2.05 | 3.27 | 2.250 | 0.597", "2.61 | 4.16 | 3.571 | 1.396", "3.21 | 5.11 | 5.246 | 2.595"]}, "host_crystal": {"primitive_cell_Å": ["0.0000 0.0000 -2.9061", "3.8027 -6.5865 0.0000", "-7.6055 0.0000 0.0000"], "supercell_matrix": [[0, 2, 1], [0, 1, -1], [-4, -1, 0]], "nearest_image_Å": 13.2, "means_over_directions_in_r²SCAN": {"optical_permittivity": 4.02, "static_permittivity": 7.75, "mean_longitudinal_optical_phonon_meV": 130}, "masses_of_one_band_and_valley_in_HSE06": {"electron": {"density_of_states": 0.71, "harmonic_mean": 0.47}, "hole": {"density_of_states": 1.0, "harmonic_mean": 0.96}}}, "notes_on_the_results": {"notes_with_values_in_HSE06_unless_they_name_another_method": ["This Nb_Si(-3) lies 0.43 eV above the lowest that was found at that charge, and so is metastable. The level between the two charges' lowest states is at 5.41 eV from the valence band's edge.", "Nb_Si(-3) is never the lowest charge (a negative U), by at least 0.16 eV: -2 and -4 are equal at 5.57 eV from the valence band's edge.", "In HSE06, DD-r²SCAN, HISS and r²SCAN the charge correction of Nb_Si(-4) is large or fits poorly, so the level is less sure."]}, "run_times": ["HSE06 relaxation and search for lower electronic states in our DFT code, 4 runs (168 atoms): 26 to 45 s each on one H200.", "HSE06 in our DFT code: both charges' relaxations, the points of both curves, and the searches for lower electronic states (168 atoms): 126 s on one H200.", "HSE06 relaxation of the perfect supercell, and band edges in the primitive cell, in our DFT code (168 atoms): 27 s on one H200.", "HSE06 electron–phonon couplings with the band edges in our DFT code (168 atoms): 92 s on one H200.", "DD-r²SCAN in our DFT code: both charges' relaxations, the points of both curves, and the searches for lower electronic states (168 atoms): 222 s on one H200.", "DD-r²SCAN relaxation of the perfect supercell, and band edges in the primitive cell, in our DFT code (168 atoms): 17 s on one H200.", "HISS in our DFT code: both charges' relaxations, the points of both curves, and the searches for lower electronic states (168 atoms): 274 s on one H200.", "HISS relaxation of the perfect supercell, and band edges in the primitive cell, in our DFT code (168 atoms): 37 s on one H200.", "r²SCAN in our DFT code: both charges' relaxations, the points of both curves, and the searches for lower electronic states (168 atoms): 534 s on 32 vCPUs (AMD EPYC).", "r²SCAN relaxation of the perfect supercell, and band edges in the primitive cell, in our DFT code (168 atoms): 12 s on 32 vCPUs (AMD EPYC)."]}